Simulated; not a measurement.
{"formula": "Hf2ZrPt2", "space_group": "P4/mbm", "property": "optical response and colour of a metal", "method": {"name": "r²SCAN", "program": "dft", "known_error": "In our tests on 21 metals, its reflectance near 633 nm missed the measured one by 4 percentage points in the median, but by 19 to 28 in copper, TiN and AuAl₂, and in an earlier test by 38 in VN."}, "notes": ["The spectrum is that of independent particles, without local fields or spin–orbit coupling. The free electrons' damping isn't calculated, but taken as 0.1 eV. The transitions between bands are smeared by 0.1 eV, and their lifetimes, which would smooth peaks and dips, are left out.", "A reflectance is a flat surface's at normal incidence, and the colour is that of its mirror reflection in daylight. They and ε are means over polarisations. The film is free-standing and has that mean ε, and the sunlight is AM1.5G. The sphere is far smaller than the wavelength, and a value for a range is a mean over photon energy.", "The lowest plasmon is taken as the first energy at which ε₁ rises through zero with an ε₂ under 2, or under 5 if that zero is sharp. The strongest peak of energy loss can lie far higher. Over 8 eV ε₁ often grazes zero, so the plasmon can be many eV wide, and another zero could have counted. Its energy hasn't been tested against measurement."], "structure": {"cell": {"a": 7.63, "c": 3.355}, "sites": [["Hf", "4g", 0.166, 0.666, 0], ["Zr", "2b", 0, 0, 0.5], ["Pt", "4h", 0.3685, 0.8685, 0.5]], "relaxed_in": "r²SCAN", "starting_structure": "a calculated one from the Alexandria database"}, "values": {"unscreened_plasma_energy_of_free_electrons_eV": 2.72, "least_unscreened_plasma_energy_over_polarisations_eV": 2.33, "polarisation_of_plasmon_and_onset": "along c", "lowest_plasmon_eV": 11.61, "interband_onset_eV": null, "reflectance_percent": {"450 nm": 54, "550 nm": 57, "633 nm": 60, "650 nm": 61}, "permittivity_at_633_nm": {"ε1": -5.5, "ε2": 23}, "interband_ε2": {"0.5 eV": 78, "0.75 eV": 56, "1 eV": 47, "1.25 eV": 44, "1.5 eV": 35, "2 eV": 22, "3 eV": 8.9, "5 eV": 12}, "plasmonic_quality_−ε1/ε2_at_633_nm": 0.24, "colour_CIELAB": {"L*": 80, "a*": 0, "b*": 4, "C*": 4}, "sunlight_absorbed_by_an_opaque_piece_percent": 40, "daylight_through_a_10_nm_film_percent": 23, "width_of_hyperbolic_range_eV": 0.0, "absorption_of_a_small_sphere_in_water_um2_per_um3": {"400 to 700 nm": 18, "700 to 1350 nm": 3.8}, "mean_interband_ε2_from_800_to_2500_nm": 50}, "ground_state": {"method": "r²SCAN", "program": "dft", "energy_above_hull_meV_per_atom": 62, "magnetic_order": "none"}, "notes_on_the_results": {"notes": ["The free electrons' plasma energy is 2.72 eV (2.3 across c and 3.4 along c). The plasmon is given for light polarised along c, where the crystal conducts best. That polarisation's ε₁ first rises through zero at 3.34 eV, but with an ε₂ of 6.6 that is too damped to count as a plasmon. The lowest zero that is sharp, or has little loss, is the plasmon at 11.61 eV.", "Up to 8 eV, the mean ε₂ of the transitions between bands has a local peak of 14 at 4.6 eV. For light polarised along c, the ε₂ of the transitions between bands is already over 1 at 0.3 eV, the lowest energy that is looked at, so no onset is given. A clear window, in which it stays under 1 just above the plasmon, is looked for only where the plasmon lies under 5 eV.", "At 633 nm, depending on the polarisation, it reflects 57% across c and 65% along c, a contrast of 8 points.", "Between 0.5 and 5 eV, a small sphere of it in water absorbs with its most prominent peak at 3.07 eV, where its cross-section for each volume is 37 μm² per μm³ and ε is −3.2 + 5.4i for the polarisation that absorbs most. The sphere's plasmon needs ε₁ near −3.5 and a small ε₂.", "From 0.3 eV, the lowest energy that is looked at, to 1.44 eV, ε₁ is negative for one polarisation and positive for another, and that is the widest of several such stretches. But to count as hyperbolic it has to be larger in size than ε₂ in both, and no such range is 0.05 eV wide. Within that stretch it comes nearest at 1.16 eV, where ε is 12 + 44i across c and −15 + 56i along c."]}, "run_times": {"this_property": ["r²SCAN single point with independent-particle optics (10 atoms, 288 k-points, 144-point k-mesh for the optics, 209 bands, k·p interpolation between the k-points): 76 s on 4 vCPUs (AMD EPYC)."]}}